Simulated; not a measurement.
{"material": "amorphous W₇₆La₂₄", "family": "amorphous metals", "design": {"base": "W", "second": "La", "second_percent": 24, "third": null, "third_percent": 0, "fourth": null, "fourth_percent": 0}, "nominal_atomic_percent": {"La": 24.0, "W": 76.0}, "method": "One cell of this glass, which learned potentials quenched from the melt and DFT then relaxed. One cell's values scatter about the glass's. Where there is nitrogen, springs keep its atoms from pairing while a cell is hot, so a real melt might lose that nitrogen as gas. So fast a quench leaves more disorder than a real glass has, and the composition may really crystallise or unmix. VASP then calculated the cells in r²SCAN at one k-point, without spin. A learned potential proposes how the ions follow a strain, and directions in which it slides are pinned. That can leave one cell's modulus a fifth too high. The moduli are Voigt's averages, an upper bound. Neighbours are counted within the mean of their solid-angle shells, and their means are over the atoms. The formation energy is from the elements' crystals and molecules, with no correction.", "check_against_measurements": {"summary": "Against measurements on amorphous metals, this method's mean error, and its root-mean-square error in a change, were: density 3% high and 9% (31 cases); Young's modulus 9% low and 17% (58 cases, and 2 with no value). Over amorphous materials of all sorts, they were 1% high and 2% for 50 bond lengths, and 1% high and 13% for 53 coordination numbers. No formation energy or thermal conductivity was compared. Magnetisations were compared almost only for alloys rich in Fe, Co and Ni. The spins start parallel, so a dilute alloy can keep a moment here and really be no ferromagnet, as Co₄₅Y₅₅ did, with 0.12 T.", "properties": {"density": {"bar": "missed, with an error in a change of 9%, against a bar of 5.5% and 80% for predicting no change", "least_change_taken_as_resolved": "10%"}, "Young's modulus": {"bar": "missed, with an error in a change of 17% (20% among films), against a bar of 11% and 81% for predicting no change", "least_change_taken_as_resolved": "22%"}}}, "caution": "Some of these results are doubtful; see the notes after them.", "atoms_in_the_cell": {"La": 24, "W": 76}, "density_g_per_cm3": 13.347, "mean_coordination": 12.3, "mean_bond_length_angstrom": 3.086, "formation_energy_ev_per_atom": 0.488, "failures": ["It gave no elastic constants. The learned potential, which proposes the ions' moves, kept sliding into other minima."], "structure_from_the_learned_potential": {"cubic_cell_side_angstrom": 13.076, "positions_angstrom": {"La": [[5.345, 2.316, 12.336], [6.609, 6.081, 12.283], [2.47, 9.712, 12.032], [3.083, 5.454, 12.336], [1.421, 12.006, 1.607], [2.107, 1.59, 12.004], [1.378, 5.299, 3.462], [11.382, 2.306, 3.599], [9.666, 3.33, 12.402], [10.908, 5.891, 2.604], [10.444, 11.69, 2.987], [7.342, 0.051, 2.249], [2.291, 7.068, 5.796], [8.767, 0.173, 10.956], [12.36, 8.575, 4.121], [8.031, 10.162, 0.493], [11.597, 8.891, 12.822], [4.933, 5.088, 2.138], [5.042, 12.106, 12.071], [12.671, 12.439, 11.486], [12.782, 4.462, 0.016], [2.143, 2.339, 2.212], [8.111, 3.542, 2.139], [2.015, 10.453, 4.176]], "W": [[6.457, 3.973, 4.918], [4.683, 10.202, 9.23], [2.943, 5.863, 8.901], [10.933, 0.751, 8.873], [5.674, 5.125, 9.42], [6.381, 8.062, 2.64], [4.305, 7.527, 10.436], [8.735, 8.277, 11.056], [8.596, 5.7, 9.771], [4.049, 13.066, 2.238], [5.371, 1.861, 3.567], [7.226, 8.196, 5.501], [7.752, 6.135, 3.838], [3.466, 10.052, 6.865], [11.514, 5.036, 10.24], [4.797, 7.501, 7.405], [3.422, 3.264, 9.528], [1.787, 4.228, 7.212], [2.383, 8.458, 8.863], [7.221, 10.365, 3.938], [0.066, 6.573, 8.156], [4.798, 9.048, 4.805], [5.116, 6.331, 4.852], [6.497, 12.446, 8.717], [5.917, 9.285, 11.412], [12.022, 5.301, 5.939], [9.391, 9.998, 5.616], [9.813, 3.133, 9.223], [3.592, 8.187, 2.62], [0.301, 13.039, 4.584], [12.376, 3.579, 7.964], [0.74, 9.61, 7.113], [2.06, 11.27, 9.173], [1.13, 2.384, 5.587], [3.656, 3.495, 4.891], [1.048, 4.26, 9.989], [7.661, 10.348, 9.798], [8.279, 1.88, 5.108], [5.724, 1.619, 6.163], [10.981, 7.541, 9.774], [3.233, 1.909, 7.197], [10.066, 6.37, 12.151], [7.418, 3.274, 10.283], [1.045, 1.559, 8.809], [13.029, 9.365, 9.733], [3.548, 0.322, 9.459], [7.643, 3.63, 7.524], [8.466, 7.144, 1.206], [7.478, 12.382, 5.782], [4.867, 8.469, 0.523], [10.092, 13.027, 5.875], [8.284, 1.104, 7.843], [9.273, 11.427, 7.913], [6.513, 10.196, 7.032], [1.618, 12.485, 6.859], [5.063, 11.809, 4.684], [4.894, 10.547, 2.27], [4.728, 4.459, 7.11], [8.88, 8.364, 8.029], [11.987, 11.135, 5.907], [10.361, 2.732, 6.631], [11.316, 8.798, 7.367], [6.655, 7.792, 9.167], [9.778, 7.167, 5.519], [4.417, 12.486, 7.172], [9.191, 4.512, 5.195], [3.172, 0.611, 4.726], [10.442, 10.231, 9.984], [12.223, 2.408, 10.576], [12.373, 11.651, 8.436], [12.351, 0.89, 6.72], [10.231, 5.635, 7.706], [0.708, 6.918, 10.581], [5.638, 1.974, 8.844], [7.327, 6.048, 6.92], [9.166, 8.556, 3.258]]}}, "structure_relaxed_by_dft": {"cubic_cell_side_angstrom": 12.913, "positions_angstrom": {"La": [[5.258, 2.067, 12.202], [6.45, 5.731, 12.144], [2.257, 9.409, 12.084], [2.985, 5.445, 12.209], [1.233, 11.939, 1.609], [2.089, 1.6, 11.913], [1.227, 5.254, 3.405], [11.23, 2.289, 3.451], [9.773, 2.837, 12.386], [10.701, 5.778, 2.425], [10.555, 11.567, 2.84], [7.291, 0.153, 2.243], [2.252, 7.037, 5.656], [8.687, 0.094, 10.902], [12.216, 8.347, 4.059], [8.16, 10.339, 0.499], [11.459, 8.545, 12.773], [4.691, 5.031, 2.104], [4.862, 11.772, 11.995], [12.531, 12.235, 11.324], [12.676, 4.555, 0.015], [1.952, 2.349, 2.185], [7.958, 3.547, 1.944], [2.02, 10.31, 4.011]], "W": [[6.413, 3.922, 4.773], [4.618, 10.067, 9.196], [2.95, 5.818, 8.797], [10.8, 0.766, 8.812], [5.69, 5.064, 9.191], [6.29, 8.067, 2.58], [4.294, 7.488, 10.383], [8.647, 8.12, 11.017], [8.459, 5.616, 9.586], [3.927, 12.855, 2.183], [5.177, 1.859, 3.395], [7.192, 8.17, 5.364], [7.63, 6.096, 3.708], [3.512, 9.921, 6.784], [11.368, 4.947, 10.211], [4.777, 7.434, 7.335], [3.418, 3.209, 9.431], [1.803, 4.183, 7.132], [2.352, 8.391, 8.778], [7.246, 10.328, 3.88], [0.02, 6.474, 7.968], [4.794, 8.962, 4.672], [5.099, 6.269, 4.803], [6.342, 12.267, 8.776], [6.02, 9.045, 11.557], [11.856, 5.211, 5.778], [9.366, 9.899, 5.532], [9.657, 3.124, 9.14], [3.354, 8.075, 2.57], [0.357, 0.06, 4.435], [12.224, 3.533, 7.904], [0.789, 9.528, 6.962], [2.064, 11.121, 9.111], [0.987, 2.45, 5.452], [3.57, 3.461, 4.773], [1.082, 4.233, 9.872], [7.558, 10.24, 9.829], [8.186, 1.851, 5.044], [5.603, 1.647, 5.994], [10.828, 7.387, 9.668], [3.184, 1.879, 7.091], [9.682, 5.999, 12.017], [7.319, 3.217, 10.271], [1.072, 1.578, 8.76], [12.878, 9.259, 9.625], [3.546, 0.315, 9.361], [7.598, 3.577, 7.326], [8.249, 7.217, 0.993], [7.36, 12.267, 5.771], [4.693, 8.066, 0.576], [9.964, 12.847, 5.852], [8.168, 1.1, 7.815], [9.073, 11.329, 7.869], [6.485, 10.105, 7.013], [1.553, 12.309, 6.809], [5.002, 11.695, 4.576], [4.934, 10.428, 2.197], [4.641, 4.455, 6.949], [8.75, 8.308, 7.957], [11.9, 11.036, 5.734], [10.278, 2.709, 6.513], [11.147, 8.833, 7.324], [6.569, 7.733, 9.17], [9.656, 7.087, 5.426], [4.437, 12.35, 7.034], [9.119, 4.481, 5.026], [3.054, 0.625, 4.682], [10.324, 10.084, 9.888], [12.154, 2.382, 10.513], [12.197, 11.513, 8.313], [12.233, 0.902, 6.696], [10.145, 5.567, 7.603], [0.69, 6.843, 10.401], [5.622, 2.046, 8.639], [7.294, 6.013, 6.822], [9.096, 8.508, 3.109]]}}, "notes_on_the_results": {"known_limit": "A later test found that the cells of amorphous W₇₆La₂₄ have partly unmixed. On average, W is 92% of the atoms in a cell's richer half and 50% in the other, where a random mix would give about 83% and 69%. The means over the cells may therefore depend on their size, and needn't be a uniform film's. The mean bond length averages each kind of bond's median length, by their numbers. So it isn't a true mean, and can't show a tail of long bonds. This method's moduli of metallic glasses are probably too high for r²SCAN, because DFT's stresses are taken along the ions' moves that a learned potential proposes. "}, "run_times": ["melt and quench on the learned potential PET-MAD-S 1.6, 6 runs (100 atoms): 4,806 to 7,398 s each on 4 vCPUs (AMD EPYC, Intel Xeon).", "r²SCAN relaxation in VASP, 6 runs (100 atoms): 2,597 to 4,661 s each on 16 vCPUs (AMD EPYC, Intel Xeon).", "r²SCAN elastic constants in VASP, with no result: 715 s on 16 vCPUs (AMD EPYC).", "r²SCAN elastic constants in VASP, 5 runs (100 atoms): 3,573 to 5,797 s each on 16 vCPUs (AMD EPYC, Intel Xeon)."]}